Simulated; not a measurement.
{"formula": "Lu2Cu(SO4)2(TeO3)2", "space_group": "P-1", "property": "surface energy and band edges", "of": {"face": "(0 1 -1)", "termination": "O, with O at 0.76 Å, half a plane of S at 1.15 Å, O at 1.82 Å, O at 2.14 Å and Lu at 3.20 Å beneath it as cut"}, "method": {"name": "r²SCAN on a slab, with HSE06 for the band edges that are marked so", "program": "dft", "known_error": "Magnets with a gap are untested, and on ten faces of other crystals ionisation energies were on average 0.8 eV too low in r²SCAN and 0.4 eV off in HSE06, and up to 1.7 and 1.1 too low."}, "notes": ["The slab was started in the crystal's magnetic order, and no other was tried at the face.", "The moments are sizes, for each element's outermost atoms, however deep those lie. Each is within a sphere whose radius is about 0.4 of its atom's shortest bond, so a change in that bond at the face changes the value by that alone.", "The cut isn't flat, but goes round some atoms.", "The cut breaks 4.6 Cu–O (2.39 Å) and 4.6 Lu–O (2.21 Å) bonds per nm², for the two new faces together.", "The slab's atoms weren't shaken in DFT, so any distortion that orders the orbitals at the face may have been missed. In our tests with a U on six faces whose ions have a choice of orbitals, shaking lowered two surface energies, by 12 and 23%.", "The slab is bare and stoichiometric. A learned potential (PET-OMat) chose its cut and starting positions, from which r²SCAN relaxed it, with its middle held. A reconstruction may have been missed.", "The values leave out spin–orbit coupling.", "The remaining notes are on the crystal's structure and ground state.", "r²SCAN can choose the wrong magnetic order, or give one to a crystal that really has none."], "caution": "Some of these results are doubtful; see the notes after them.", "structure": {"cell": {"a": 5.331, "b": 8.102, "c": 8.128, "alpha": 114.96, "beta": 105.7, "gamma": 96.92}, "sites": [["Lu", "2i", 0.3269, 0.2666, 0.4659], ["Cu", "1a", 0, 0, 0], ["Te", "2i", 0.3738, 0.7365, 0.859], ["S", "2i", 0.0924, 0.7719, 0.2717], ["O", "2i", 0.0348, 0.2549, 0.9246], ["O", "2i", 0.0584, 0.8061, 0.773], ["O", "2i", 0.1079, 0.321, 0.6759], ["O", "2i", 0.1992, 0.9745, 0.416], ["O", "2i", 0.3213, 0.6844, 0.2818], ["O", "2i", 0.3724, 0.5773, 0.6103], ["O", "2i", 0.3851, 0.0742, 0.1499]], "relaxed_in": "r²SCAN", "starting_structure": "a measured one from the Crystallography Open Database", "slab": {"atoms": 126, "thickness_A": 20.4, "surface_cell": {"a": 8.73, "b": 10.66, "gamma": 111.3}}}, "values": {"surface_energy_J_per_m2": 0.51, "ionisation_energy_eV": 8.76, "electron_affinity_eV": 7.05, "ionisation_energy_hse06_eV": 10.3, "electron_affinity_hse06_eV": 5.92, "gap_at_face_eV": 1.71, "tensile_surface_stress_averaged_over_directions_N_per_m": 0.6, "outer_atoms_move_out_from_slab_middle_A": {"O": 0.01}, "moment_within_spheres_of_topmost_atoms_μB": {"Cu": 0.67}, "their_moment_within_spheres_in_the_crystal_μB": {"Cu": 0.69}}, "ground_state": {"method": "r²SCAN", "program": "dft", "energy_above_hull_meV_per_atom": 0, "magnetic_order": "antiferromagnetic"}, "notes_on_the_results": {"notes": ["Relaxing moves O atoms by up to 1.5 Å, so the values are of a face that has rearranged, and may no longer end as it was cut.", "The remaining notes are on the crystal's structure and ground state.", "Without a U, the gap in r²SCAN of a compound with moments on an open d shell can be several times too narrow."]}, "run_times": {"this_property": ["The learned potential PET-OMat, first guess at the structure, which DFT may not use (42 atoms): 18 s on 4 vCPUs (AMD EPYC).", "The learned potential PET-OMat, screening and relaxations of candidate slabs, 4 runs: from 4.3 min (at most 96 atoms, 1 face) to 21 min (at most 200 atoms, 8 faces) on 16 vCPUs (AMD EPYC), summing to 40 min.", "r²SCAN relaxation in a fixed cell, 6 runs (spin-polarised, cell with vacuum): from 2.0 min (84 atoms, 4 k-points, 9 steps) to 8.4 min (126 atoms, 9 k-points, 9 steps) on 16 vCPUs (AMD EPYC), summing to 20 min.", "r²SCAN single point, 12 runs (spin-polarised): from 17 s (42 atoms, 24 k-points) to 7.4 min (126 atoms, 12 k-points, cell with vacuum) on 16 vCPUs (AMD EPYC), summing to 21 min.", "r²SCAN single point with band energies, 4 runs (spin-polarised): from 18 s (42 atoms, 18 k-points, bands at 1 k-point) to 11 min (126 atoms, 12 k-points, bands at 17 k-points, cell with vacuum) on 16 vCPUs (AMD EPYC), summing to 21 min.", "HSE06 single point with band energies (42 atoms, 18 k-points, bands at 2 k-points, spin-polarised): 58 s on 32 vCPUs (AMD EPYC).", "HSE06 single point, 3 runs (84 atoms, 4 k-points, spin-polarised, cell with vacuum): 5.9 to 7.7 min each on 16 vCPUs (AMD EPYC), summing to 20 min.", "Together these used 33 vCPU-hours.", "These runs were for 3 cuts of its faces together."]}}